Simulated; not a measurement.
{"formula": "SrCa3Pt", "space_group": "Pmn2_1", "property": "one free layer's structure and bands, and the energy to peel it off the crystal", "method": {"name": "r²SCAN+rVV10", "program": "dft", "known_error": "In our tests its exfoliation energies lay within the wide scatter of measurements for three crystals and 35% under the one measurement for a fourth, and of gapless layers only graphene has been compared, whose work function it put 0.3 eV too low."}, "notes": ["The layer's values leave out spin–orbit coupling.", "The layer was relaxed with about 14 Å of vacuum between its images, keeping its symmetry, and wasn't tested for distortions or unstable vibrations. Its cell is converged to about 0.3% by its stress, with any steps made between relaxations in fixed cells.", "The space group and the ground state are the bulk crystal's, as are the sizes of the errors in the later notes, though their warnings about the method hold for the layer too."], "caution": "Some of these results are doubtful; see the notes after them.", "structure": {"free_layer": {"layer_group_in_its_standard_setting": "pm2_1n", "cell": {"a": 6.593, "b": 8.212, "gamma": 90.0}, "columns": ["element", "x", "y", "height_Å"], "atoms": [["Sr", 0.6179, 0.5, -2.486], ["Sr", 0.1179, 0.0, 2.486], ["Ca", 0.6411, 0.0, -2.191], ["Ca", 0.1282, 0.246, -1.045], ["Ca", 0.1282, 0.754, -1.045], ["Ca", 0.6282, 0.254, 1.045], ["Ca", 0.6282, 0.746, 1.045], ["Ca", 0.1411, 0.5, 2.191], ["Pt", 0.3775, 0.5, -0.056], ["Pt", 0.8775, 0.0, 0.056]], "relaxed_in": "r²SCAN+rVV10"}, "bulk_crystal": {"cell": {"a": 8.039, "b": 7.035, "c": 6.701}, "sites": [["Sr", "2a", 0, 0.1621, 0], ["Ca", "2a", 0, 0.8264, 0.4911], ["Ca", "4b", 0.2485, 0.3421, 0.4929], ["Pt", "2a", 0, 0.5087, 0.2465]], "relaxed_in": "r²SCAN+rVV10", "starting_structure": "a calculated one from the Alexandria database"}}, "values": {"exfoliation_energy_meV_per_Å2": 56.7, "exfoliation_energy_meV_per_atom": 305, "layer_band_gap_eV": 0.0, "layer_states_at_fermi_level_per_eV_per_atom": 0.75, "layer_work_function_eV": 2.69, "layer_magnetic_order": "none", "layer_thickness_between_outermost_nuclei_Å": 4.97, "layer_strain_when_freed_percent": {"least": -1.6, "greatest": 2.2}, "layer_spacing_in_the_crystal_Å": 7.04, "shortest_contact_between_layers_Å": 4.05}, "ground_state": {"method": "r²SCAN+rVV10", "program": "dft", "energy_above_hull_meV_per_atom": 41, "magnetic_order": "none"}, "notes_on_the_results": {"notes": ["Those differ slightly, which adds to the error of any difference between the runs, and can by itself fail a check.", "The shortest contact between the crystal's layers is Sr–Ca, which may be partly a chemical bond, unlike those in the van der Waals crystals of our tests.", "The remaining notes are on the crystal's structure and ground state.", "Another structure of this formula, one from OQMD in space group Cmmm, lies 10 meV per atom below the crystal."]}, "run_times": {"this_property": ["r²SCAN+rVV10 single point, 7 runs (10 atoms, 630 k-points): 23 to 59 s each on 16 vCPUs, summing to 4.5 min.", "r²SCAN+rVV10 single point, 4 runs (10 atoms, 63 k-points, cell with vacuum): from 22 s to 5.3 min (spin-polarised) on 16 vCPUs (AMD EPYC), summing to 11 min.", "r²SCAN+rVV10 relaxation in a fixed cell, 5 runs (10 atoms, 63 k-points, cell with vacuum): from 59 s (3 steps) to 4.2 min (5 steps) on 16 vCPUs, summing to 11 min.", "r²SCAN+rVV10 single point with band energies (10 atoms, 63 k-points, bands at 78 k-points, cell with vacuum): 60 s on 16 vCPUs (AMD EPYC).", "Together these used 7.2 vCPU-hours."]}}